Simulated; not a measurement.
{"formula": "TaWGe", "space_group": "P-62m", "property": "optical response and colour of a metal", "method": {"name": "r²SCAN", "program": "dft", "known_error": "In our tests on 21 metals, its reflectance near 633 nm missed the measured one by 4 percentage points in the median, but by 19 to 28 in copper, TiN and AuAl₂, and in an earlier test by 38 in VN."}, "notes": ["The spectrum is that of independent particles, without local fields or spin–orbit coupling. The free electrons' damping isn't calculated, but taken as 0.1 eV. The transitions between bands are smeared by 0.1 eV, and their lifetimes, which would smooth peaks and dips, are left out.", "A reflectance is a flat surface's at normal incidence, and the colour is that of its mirror reflection in daylight. They and ε are means over polarisations. The film is free-standing and has that mean ε, and the sunlight is AM1.5G. The sphere is far smaller than the wavelength, and a value for a range is a mean over photon energy. The dip is the lowest clear local minimum from 390 to 750 nm, and its place is only rough.", "The lowest plasmon is taken as the first energy at which ε₁ rises through zero with an ε₂ under 2, or under 5 if that zero is sharp. The strongest peak of energy loss can lie far higher. Over 8 eV ε₁ often grazes zero, so the plasmon can be many eV wide, and another zero could have counted. Its energy hasn't been tested against measurement."], "structure": {"cell": {"a": 7.053, "c": 3.327}, "sites": [["Ta", "3f", 0.3985, 0, 0], ["W", "3g", 0.7372, 0, 0.5], ["Ge", "1a", 0, 0, 0], ["Ge", "2d", "1/3", "2/3", 0.5]], "relaxed_in": "r²SCAN", "starting_structure": "a calculated one from the Open Quantum Materials Database"}, "values": {"unscreened_plasma_energy_of_free_electrons_eV": 2.52, "least_unscreened_plasma_energy_over_polarisations_eV": 2.02, "polarisation_of_plasmon_and_onset": "along c", "lowest_plasmon_eV": 22.05, "interband_onset_eV": null, "reflectance_percent": {"450 nm": 54, "550 nm": 57, "633 nm": 55, "650 nm": 54}, "permittivity_at_633_nm": {"ε1": 17, "ε2": 29}, "dip_in_reflectance": {"wavelength_nm": 420, "reflectance_percent": 49}, "interband_ε2": {"0.5 eV": 52, "0.75 eV": 31, "1 eV": 24, "1.25 eV": 24, "1.5 eV": 27, "2 eV": 30, "3 eV": 22, "5 eV": 12}, "colour_CIELAB": {"L*": 80, "a*": -3, "b*": 2, "C*": 4}, "sunlight_absorbed_by_an_opaque_piece_percent": 45, "daylight_through_a_10_nm_film_percent": 13, "width_of_hyperbolic_range_eV": 0.0, "absorption_of_a_small_sphere_in_water_um2_per_um3": {"400 to 700 nm": 8.7, "700 to 1350 nm": 3.1}, "mean_interband_ε2_from_800_to_2500_nm": 29}, "ground_state": {"method": "r²SCAN", "program": "dft", "energy_above_hull_meV_per_atom": 66, "magnetic_order": "none"}, "notes_on_the_results": {"notes": ["The free electrons' plasma energy is 2.52 eV (2.0 across c and 3.3 along c). The plasmon is given for light polarised along c, where the crystal conducts best. That polarisation's ε₁ first rises through zero at 0.41 eV, but with an ε₂ of 63 that is too damped to count as a plasmon. The lowest zero that is sharp, or has little loss, is the plasmon at 22.05 eV.", "Up to 8 eV, the mean ε₂ of the transitions between bands has a local peak of 30 at 2.2 eV. For light polarised along c, the ε₂ of the transitions between bands is already over 1 at 0.3 eV, the lowest energy that is looked at, so no onset is given. A clear window, in which it stays under 1 just above the plasmon, is looked for only where the plasmon lies under 5 eV.", "At 633 nm, depending on the polarisation, it reflects 58% across c and 49% along c, a contrast of 8 points by the unrounded values.", "The absorption of a small sphere of it in water has no strong, clear peak between 0.5 and 5 eV, but rises to 42 μm² per μm³ by 5 eV. The sphere's plasmon needs ε₁ near −3.5 and a small ε₂.", "From 7.33 eV to 7.77 eV, ε₁ is negative for one polarisation and positive for another, and that is the widest of several such stretches. But to count as hyperbolic it has to be larger in size than ε₂ in both, and no such range is 0.05 eV wide. Within that stretch it comes nearest at 7.64 eV, where ε is −1.8 + 9.7i across c and 0.82 + 7.7i along c."]}, "run_times": {"this_property": ["r²SCAN single point with independent-particle optics (9 atoms, 468 k-points, 136 bands, k·p interpolation between the k-points): 1.8 min on 4 vCPUs (Intel Xeon)."]}}